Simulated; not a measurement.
{"formula": "Cu2InGaTe2Se2", "space_group": "C2", "property": "self-trapping of a carrier as a small polaron", "of": {"carrier": "hole"}, "method": {"name": "r²SCAN+rVV10 supercell at one k-point, searched from several distortions in PBEsol, with the carrier's self-interaction avoided by taking its energy from an orbital of the distorted, neutral cell and its forces from a run with a twentieth of it", "program": "VASP 6.6.1, with our DFT code for the permittivities", "known_error": "In 34 cases in oxides and halides, of which only three were free holes, it agreed with measurement on whether a carrier traps itself."}, "notes": ["A starting distortion around a single atom was calculated for Cu, Te and Se, and for no other element.", "Only a few of the crystal's bonds and sites were distorted, so a trap elsewhere isn't ruled out.", "The values leave out spin–orbit coupling.", "The remaining notes are on the crystal's structure and ground state.", "r²SCAN+rVV10 puts Cu's and Ag's filled d levels too high, so such a compound's gap is typically 0.6 to 1.1 eV too narrow, and can close.", "With spin–orbit coupling a gap in r²SCAN+rVV10 is usually too narrow, so it needn't be nearer the real one than the gap without."], "structure": {"cell": {"a": 8.336, "b": 11.744, "c": 5.893, "beta": 134.89}, "sites": [["Cu", "2a", 0, 0, 0], ["Cu", "2b", 0, 0.2748, 0.5], ["In", "2a", 0, 0.5055, 0], ["Ga", "2b", 0, 0.769, 0.5], ["Te", "4c", 0.2236, 0.1433, 0.9858], ["Se", "4c", 0.2354, 0.8826, 0.4725]], "relaxed_in": "r²SCAN+rVV10", "starting_structure": "a calculated one from the Materials Project"}, "values": {"trapping_energy_eV": 0.0}, "ground_state": {"method": "r²SCAN+rVV10", "program": "our DFT code", "energy_above_hull_meV_per_atom": 34, "magnetic_order": "none"}, "notes_on_the_results": {"notes": ["The supercell has 48 atoms, and its images lie 11.0 Å apart. In that cell, at one mean-value k-point, away from Γ, VASP relaxed eight starting distortions with PBEsol, in which none bound the hole, and then the likeliest of them with r²SCAN+rVV10. In r²SCAN+rVV10, at that k-point, the undistorted cell's highest filled orbital is 52% on Cu, 25% on Te and 20% on Se, counting only what lies within spheres about the atoms.", "No self-trapped hole was found. From the likeliest starting structure it spread too far to count as localised in both functionals, even when the forces that it exerts on the atoms were artificially increased. So the trapping energy is given as 0. A large polaron, wider than the cell, isn't ruled out."]}, "run_times": {"this_property": ["Our DFT code, r²SCAN single point, 2 runs (8 atoms): 21 s (48 k-points) and 23 s (200 k-points) on 4 vCPUs.", "Our DFT code, r²SCAN single point with band energies (8 atoms, 128 k-points, bands at 180 k-points): 18 s on 16 vCPUs (AMD EPYC).", "Our DFT code, r²SCAN single point with band energies (8 atoms, 128 k-points, bands at 5 k-points): 15 s on 4 vCPUs (AMD EPYC).", "Our DFT code, r²SCAN DFPT permittivity and Born charges with their ground state (8 atoms, 45 k-points): 8.3 min on 4 vCPUs (Intel Xeon 6975P-C).", "Our DFT code, r²SCAN DFPT Γ-point phonons with their ground state (8 atoms, 45 k-points): 45 min on 4 vCPUs (Intel Xeon 6975P-C)."]}}